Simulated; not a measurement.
{"formula": "NdIrP", "space_group": "I4_1md", "property": "optical response and colour of a metal", "method": {"name": "r²SCAN", "program": "our DFT code", "known_error": "In our tests on 21 metals, its reflectance near 633 nm missed the measured one by 4 percentage points in the median, but by 19 to 28 in copper, TiN and AuAl₂, and in an earlier test by 38 in VN."}, "notes": ["The spectrum is that of independent particles, without local fields or spin–orbit coupling. The free electrons' damping isn't calculated, but taken as 0.1 eV. The transitions between bands are smeared by 0.1 eV, and their lifetimes, which would smooth peaks and dips, are left out.", "A reflectance is a flat surface's at normal incidence, and the colour is that of its mirror reflection in daylight. They and ε are means over polarisations. The film is free-standing and has that mean ε, and the sunlight is AM1.5G. The sphere is far smaller than the wavelength, and a value for a range is a mean over photon energy.", "The 4f electrons of Nd are held in the core, so every transition from or to them is missing.", "The lowest plasmon is taken as the first energy at which ε₁ rises through zero with an ε₂ under 2, or under 5 if that zero is sharp. The strongest peak of energy loss can lie far higher. Over 8 eV ε₁ often grazes zero, so the plasmon can be many eV wide, and another zero could have counted. Its energy hasn't been tested against measurement.", "The remaining notes are on the crystal's structure and ground state.", "A real form can lie above another if it is made at high pressure or temperature. DFT can also misrank two forms, as r²SCAN puts rutile above anatase, and hcp Co above bcc.", "Nd is calculated as trivalent, with its 4f electrons held in the core, so their moment and levels are left out. Its PAW file is pslibrary's, regenerated with an added f projector that was set by agreement with VASP.", "The ground state's values with spin–orbit coupling are our DFT code's without it, plus the changes that VASP finds in r²SCAN, since our DFT code can't add it with our PAW files that hold 4f electrons in the core."], "caution": "The crystal's structure or ground state is in some doubt; see the notes after the results.", "values": {"unscreened_plasma_energy_of_free_electrons_eV": 3.46, "least_unscreened_plasma_energy_over_polarisations_eV": 3.15, "polarisation_of_plasmon_and_onset": "across c", "lowest_plasmon_eV": 16.21, "interband_onset_eV": null, "reflectance_percent": {"450 nm": 47, "550 nm": 48, "633 nm": 49, "650 nm": 49}, "permittivity_at_633_nm": {"ε1": 3.3, "ε2": 17}, "interband_ε2": {"0.5 eV": 44, "0.75 eV": 20, "1 eV": 25, "1.25 eV": 23, "1.5 eV": 20, "2 eV": 17, "3 eV": 9.4, "5 eV": 9.2}, "colour_CIELAB": {"L*": 75, "a*": -2, "b*": 2, "C*": 3}, "sunlight_absorbed_by_an_opaque_piece_percent": 49, "daylight_through_a_10_nm_film_percent": 27, "width_of_hyperbolic_range_eV": 0.0, "absorption_of_a_small_sphere_in_water_um2_per_um3": {"400 to 700 nm": 18, "700 to 1350 nm": 6.0}, "mean_interband_ε2_from_800_to_2500_nm": 25}, "structure": {"cell": {"a": 4.103, "c": 14.17}, "sites": [["Nd", "4a", 0, 0, 0], ["Ir", "4a", 0, 0, 0.4115], ["P", "4a", 0, 0, 0.5789]], "relaxed_in": "r²SCAN", "starting_structure": "a calculated one from the Materials Project"}, "ground_state": {"method": "r²SCAN", "program": "our DFT code", "energy_above_hull_meV_per_atom": 50, "magnetic_order_without_4f_moments": "none"}, "notes_on_the_results": {"notes": ["The free electrons' plasma energy is 3.46 eV (3.6 across c and 3.2 along c). The plasmon is given for light polarised across c, where the crystal conducts best. That polarisation's ε₁ first rises through zero at 0.97 eV, but with an ε₂ of 16 that is too damped to count as a plasmon. The lowest zero that is sharp, or has little loss, is the plasmon at 16.21 eV.", "Up to 8 eV, the mean ε₂ of the transitions between bands has a local peak of 9.6 at 4.9 eV. For light polarised across c, the ε₂ of the transitions between bands is already over 1 at 0.3 eV, the lowest energy that is looked at, so no onset is given. A clear window, in which it stays under 1 just above the plasmon, is looked for only where the plasmon lies under 5 eV.", "At 633 nm, by axis, ε is 6.0 + 17i across c and −2.2 + 16i along c. Depending on the polarisation, it reflects 47% across c and 53% along c, a contrast of 6 points.", "Between 0.5 and 5 eV, a small sphere of it in water absorbs with its most prominent peak at 3.40 eV, where its cross-section for each volume is 36 μm² per μm³ and ε is 0.14 + 6.5i for the polarisation that absorbs most. The sphere's plasmon needs ε₁ near −3.5 and a small ε₂.", "From 1.28 eV to 2.77 eV, ε₁ is negative for one polarisation and positive for another, and that is the widest of several such stretches. But to count as hyperbolic it has to be larger in size than ε₂ in both, and no such range is 0.05 eV wide. Within that stretch it comes nearest at 1.64 eV, where ε is 8.7 + 15i across c and −11 + 22i along c.", "The remaining notes are on the crystal's structure and ground state.", "The crystal lies 50 meV per atom above another structure of this formula, one from Alexandria in space group P2_13."]}, "run_times": {"this_property": ["Our DFT code, r²SCAN single point with independent-particle optics (6 atoms, 512 k-points, 55 empty bands): 8.6 min on 4 vCPUs (AMD EPYC)."]}}